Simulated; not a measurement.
{"formula": "LaScGa2Al2", "space_group": "P-3m1", "property": "surface energy and work function", "of": {"face": "(1 0 -1 1)", "termination": "half a plane of Sc, with Ga at 0.42 Å beneath it as cut"}, "method": {"name": "r²SCAN on a slab", "program": "dft", "known_error": "In our r²SCAN tests, work functions were 0.2 eV too low on average and up to 0.7 (37 faces of 16 crystals), and five elements' mean surface energies within 21% of measurement; compounds' are untested."}, "notes": ["The surface stress is rough: in our test on one face of a metal, it went from 0.8 to 1.9 N/m with the mesh and the thickness.", "The cut leaves half of one plane on each side, and a face that ends in a whole plane can have very different values.", "The cut breaks 11.0 La–Ga (3.31 Å), 8.2 Sc–Al (2.98 Å), 8.2 Sc–Ga (2.98 Å), 5.5 Ga–Al (2.56 Å), 5.5 La–Al (3.32 Å) and 2.7 La–Sc (3.63 Å) bonds per nm², for the two new faces together.", "The slab is bare and stoichiometric. A learned potential (PET-OMat) chose its cut and starting positions, from which r²SCAN relaxed it. A reconstruction may have been missed, and no other thickness was tried."], "structure": {"cell": {"a": 4.44, "c": 7.254}, "sites": [["La", "1a", 0, 0, 0], ["Sc", "1b", 0, 0, 0.5], ["Ga", "2d", "1/3", "2/3", 0.2892], ["Al", "2d", "1/3", "2/3", 0.7101]], "relaxed_in": "r²SCAN", "starting_structure": "a calculated one from the Alexandria database", "slab": {"atoms": 60, "thickness_A": 17.0, "surface_cell": {"a": 8.51, "b": 8.88, "gamma": 105.1}}}, "values": {"surface_energy_J_per_m2": 1.17, "work_function_eV": 3.57, "tensile_surface_stress_averaged_over_directions_N_per_m": 0.8, "outer_atoms_move_out_from_slab_middle_A": {"Sc": -0.11}}, "ground_state": {"method": "r²SCAN", "program": "dft", "energy_above_hull_meV_per_atom": 65, "magnetic_order": "none"}, "notes_on_the_results": {"notes": ["Another cut of this face gives 1.23 J/m², as the mean of its two sides."]}, "run_times": {"this_property": ["The learned potential PET-OMat, first guess at the structure, which DFT may not use (6 atoms): 9 s on 4 vCPUs (AMD EPYC).", "The learned potential PET-OMat, screening and relaxations of candidate slabs, 3 runs (at most 112 atoms): from 31 s (1 face) to 3.2 min (12 faces) on 16 vCPUs (AMD EPYC), summing to 4.6 min.", "r²SCAN relaxation in a fixed cell, 5 runs (cell with vacuum): from 15 s (12 atoms, 81 k-points, 4 steps) to 1.7 min (30 atoms, 45 k-points, 6 steps) on 16 vCPUs, summing to 4.7 min.", "r²SCAN single point, 4 runs: from 20 s (6 atoms, 1,521 k-points) to 84 s (6 atoms, 1,820 k-points) on 4 vCPUs (Intel Xeon), summing to 3.7 min.", "r²SCAN single point, 6 runs: from 40 s (24 atoms, 104 k-points, cell with vacuum) to 2.0 min (30 atoms, 91 k-points, cell with vacuum) on 16 vCPUs, summing to 6.9 min.", "Together these used 4.6 vCPU-hours.", "These runs were for 5 cuts of its faces together."]}}